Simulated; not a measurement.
{"formula": "InSbSe", "space_group": "Cm", "property": "point defect", "of": {"defect": "Cl on Se's site", "site": ["Se", "2a", 0.8943, 0, 0.2162]}, "method": {"name": "r²SCAN+rVV10 supercell at one k-point, searched from several starting structures in PBEsol, corrected for its size, and set against HSE06's band edges", "program": "VASP 6.6.1, with our DFT code for the band edges and the permittivity, and pydefect 0.10.1 for the correction"}, "notes": ["Charges from +1 to −3 were calculated, in a supercell of 48 atoms whose images lie 10.6 Å apart. There, at one mean-value k-point, away from Γ, VASP relaxed 20 defect structures with PBEsol, and then, with r²SCAN+rVV10, the best at each charge that the defect held. A relaxation stops, often at its first step in the second functional, once it is predicted to gain under 4 meV more in the first or 8 meV in the second, and that gain is counted. One that runs out of steps may have up to 50 meV left. The size correction (after Kumagai and Oba) uses a static permittivity of 8.2 to 11.4 by axis. Of two sites it is on the one that is lowest at a charge of +1, by 0.01 eV in PBEsol. Its other charges were started only there, and on another site its levels may differ.", "Only the nearest neighbours are listed, so longer bonds may be left out.", "The remaining notes are on the crystal's structure and ground state.", "The gap in r²SCAN+rVV10 is typically 20 to 30% too narrow, by our tests."], "structure": {"cell": {"a": 15.952, "b": 4.063, "c": 6.801, "beta": 114.14}, "sites": [["In", "2a", 0, 0, 0], ["In", "2a", 0.4903, 0, 0.4518], ["Sb", "2a", 0.1882, 0, 0.2714], ["Sb", "2a", 0.6816, 0, 0.5589], ["Se", "2a", 0.4206, 0, 0.7426], ["Se", "2a", 0.8943, 0, 0.2162]], "relaxed_in": "r²SCAN+rVV10", "starting_structure": "a calculated one from the Alexandria database"}, "values": {"host_band_gap_eV": 1.51, "stable_charges": [1, -1], "transition_levels": [{"charges": "+1/-1", "above_valence_band_eV": 1.25, "below_conduction_band_eV": 0.26}], "formation_energy_with_fermi_level_at_valence_band_top_eV": {"+1": -0.02, "0": 1.43, "-1": 2.48, "-2": 4.34, "-3": 6.33}, "formation_energy_with_fermi_level_in_mid_gap_eV": 0.74, "growth_for_these_energies": {"favours_the_defect": "most", "chemical_potentials_from_elements_at_0_K_eV": {"Cl": -1.82, "Se": -0.91}, "in_equilibrium_with": ["the phases into which the crystal would decompose, in its place", "elemental Sb", "solid InSe from the Materials Project", "solid InSb from the Materials Project", "solid InSeCl from Alexandria"]}, "capture_of_a_carrier": {"charge_before": -1, "captures": "hole", "zero_phonon_line_eV": 1.05, "relaxation_energy_eV": 0.52, "mean_phonon_energy_meV": 11, "huang_rhys_factor": 48.3, "classical_barrier_to_nonradiative_capture_eV": 0.13, "emission_peak_if_radiative_eV": 0.52, "emission_width_at_300_K_eV": 0.39}}, "ground_state": {"method": "r²SCAN+rVV10", "program": "our DFT code", "energy_above_hull_meV_per_atom": 29, "magnetic_order": "none"}, "notes_on_the_results": {"notes": ["Aligned by the mean electrostatic potential, HSE06's valence-band top lies 0.16 eV below r²SCAN+rVV10's, and its conduction-band bottom 0.15 eV above r²SCAN+rVV10's, whose gap is 1.20 eV with the supercell's settings. These values leave out spin–orbit coupling, which narrows the ground state's gap by 0.05 eV. Unless it is said below, a deep level stays put while those edges move, so its depth changes by that edge's shift.", "The level (+1/−1) takes more than one electron at once (negative U), and there the charge 0 lies 0.20 eV higher.", "At a charge of +1, it has 3 In at 2.70 Å, where Se had 3 In at 2.65 Å, and lies 0.4 Å off the site. At a charge of −1, it has 2 In at 2.57 to 3.00 Å, where Se had 3 In at 2.65 Å (of which 1 In is now 3.65 Å away), and lies 1.2 Å off the site.", "These energies put the crystal 29 meV per atom above its competing phases of other formulas, which is within the functional's error, so it is taken as level with them, which narrows the chemical potentials' range or fixes them.", "At a charge of −1 the defect can capture a hole from the valence-band top, which frees 1.05 eV. The atoms then move, by 9.9 amu^½ Å in mass-weighted distance, and give 0.52 eV to phonons, so the emission peaks at 0.52 eV. Of that relaxation, 0.04 eV is the correction for the cell's size, mostly for the ions' polarisation beyond it. The motion and its forces are only those within the cell. By the forces that set off that motion, the phonons' mean energy is 11 meV, and so the Huang–Rhys factor is 48. That makes the band 0.18 eV wide at half its height in the cold, and 0.39 eV at 300 K. The two states' parabolas cross 0.13 eV up, which is the classical barrier to capture without light. Any error in HSE06's gap passes into these energies. This capture is at the level (0/−1), 1.05 eV above the valence-band top and 0.46 eV below the conduction-band bottom. That isn't among the levels above, since the state at a charge of 0 misses being stable by 0.20 eV where it comes nearest. In that state, with one unpaired electron and 56% of the atoms' spin on one In, one Sb and one Cl, it has 3 In at 2.58 to 3.04 Å, where Se had 3 In at 2.65 Å, and lies 0.3 Å off the site. Stiff modes rule the phonons' mean energy, so the Huang–Rhys factor is a lower bound. In our tests in GaN, this method's emission peaks were 0.15 to 0.9 eV too low.", "Cl₂ is taken as no richer than at 1000 K and 1 bar, and all else is at 0 K. With the Fermi level less than 0.02 eV above the valence-band top its energy is below zero, so it would form until it had pushed the Fermi level back."], "on_the_method": {"known_error": "Twenty donors' levels were 0.15 eV from measured ones on average, but the seven deeper than 0.1 eV were 0.4 off and the worst 1.4; formation energies were 0.5 eV off for Schottky and Frenkel pairs, nearly all in halides, and a like calculation of neutral oxygen vacancies was 0.8 eV off."}}, "run_times": {"this_property": ["Our DFT code, r²SCAN single point, 2 runs (6 atoms): 10 s (48 k-points) and 21 s (192 k-points) on 4 vCPUs (AMD EPYC).", "Our DFT code, r²SCAN single point with band energies, 3 runs (6 atoms, 48 k-points): from 8 s (bands at 17 k-points) to 13 s (bands at 91 k-points) on 4 vCPUs (AMD EPYC), summing to 30 s.", "Our DFT code, HSE06 single point with band energies (6 atoms, 80 k-points, bands at 6 k-points): 2.9 min on 16 vCPUs (AMD EPYC).", "Our DFT code, r²SCAN single point with band energies (6 atoms, 135 k-points, bands at 4 k-points): 12 s on 4 vCPUs (AMD EPYC).", "Our DFT code, r²SCAN DFPT Γ-point phonons, permittivity and Born charges with their ground state (6 atoms, 80 k-points, 280-point k-mesh for the density and further k-points of its own for the field's response): 49 s on 16 vCPUs (AMD EPYC).", "pydefect, finite-size charge corrections, 22 runs: 2 to 3 s each on 4 vCPUs, summing to 45 s.", "Its runs, timed or not, include those on the perfect crystal, and any on an element, but not those behind its hull of competing phases."]}}